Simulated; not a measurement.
{"film": "Ru", "face": "Ru(0001)", "precursor": "Ru(acac)3", "co_reactants": ["HI", "H2"], "abbreviations": {"Hacac": "acetylacetone (enol), C5H8O2", "acac": "acetylacetonate, C5H7O2"}, "about": "A calculated cycle of thermal atomic layer deposition (ALD), in growth on one face of the film itself, so it says nothing of nucleation on another material. Its values are calculated, and use a measurement only where they say so. The precursor and the process may never have been tried, and volatility wasn't calculated. * marks an adsorbed species, (g) a gas and (s) a solid. Formulas show which atoms are joined, and no multiple bonds.", "caveat": "In rev-vdW-DF2's tests of this slab with Cl, CO and an adatom, a finer k-mesh than the energies' moved an energy of adsorption by up to 0.01 eV (0.5%), a wider cell (where the site was the same) by 0.01 eV (0.6%), and more held layers by 0.07 eV (3.3%), where the percentages are of those energies' mean size.", "series": ["Thermal ALD on Ru(0001) with HI and then H2, in which the metal's precursor changes", "Thermal ALD on Ru(0001) from Ru(acac)3, in which the co-reactant changes", "Thermal ALD from Ru(acac)3 and HI and then H2, in which the film or its face changes"], "conditions": "Ru(acac)3 at 10 Pa for 2 s, then HI at 100 Pa for 10 s, then H2 at 100 Pa for 10 s, each followed by 5 s in vacuum.", "method": {"slab": "The slab was cut from the crystal at rev-vdW-DF2's lattice (a = 2.711, c = 4.276 Å), and is 6.4 Å thick, with its lowest 50% of atoms held.", "dft": "Plane-wave PAW DFT in our DFT code. Each adsorbed fragment and each step was calculated alone on a slab about 11 to 14 Å wide. Learned potentials proposed poses and paths, and rev-vdW-DF2 gave the structures and the adsorbates' harmonic vibrations. r²SCAN+rVV10, optB88-vdW and RPBE are single points on those. optB88-vdW is close kin to rev-vdW-DF2, so their agreement shows little. RPBE has no dispersion, and can leave a molecule unbound on those structures, which acts as a false barrier to its landing, so its kinetics means little for bulky precursors.", "network": "The steps were listed by rule: the loss of each ligand, the scissions of small fragments, chosen transfers of H and of ligands, and the ways to volatile products. A step outside that list may be faster. A metal complex or silane that any of our cycles doses is taken only in the pose in which it lands, even where a step makes it on the face. Some have a form that is lower by 0.2 to about 2 eV, so such a step can be far too slow. A larger ligand breaks down only by the one or two routes that a rough search with the learned potential PET-MAD found easiest, and takes H in one order. That choice matters: for one Ru precursor, adding other cycles' carbon fragments cut the growth 7 to 600 times, and the precursor's own deposition thousands of times.", "rates": "Harmonic transition-state theory, on the adsorbates' own modes less a saddle's lowest, with those under 50 cm⁻¹ raised to that, and ideal gases with their full entropy. There's no tunnelling, and equivalent paths count once. Diffusion and a molecule's landing in its adsorbed state are assumed to have no barrier. An atom joins or leaves a solid, with no barrier, as a bare adatom. On a flat face a lone one usually lies well above the solid, so the last ligand may leave more easily at a real step or island. A metal atom can also do so with one of the face's O, as at a kink, and in a further run with one halogen. Either can give etching, which may or may not be real. Where DFT's layers of a compound film's own elements, or of Al or Zn, gather into islands, atoms also pass straight between those and the solids, which can speed etching as well as growth, though a step's values are a lone adatom's. Other atoms first have to leave theirs.", "simulation": "Our own mean-field rate equations, with 15 sites a nm² and nothing fitted to measurements, ran from the clean face for up to 100 cycles. Residues can go on building up for thousands, so even a growth that isn't marked as still changing may later fall, or stop. By-products never return, one with a metal, Si or B but no C or H leaves no faster than its vapour pressure in that functional allows (where it isn't also a reactant, and the calculated solids and 100 Pa of O2 can make it up; RPBE's is often many powers of ten above the others', and can give false etching), and the face keeps its structure. In a cycle, residues stay on top and block the face, and a solid that their chemical potentials favour is only noted. The precursor was also run by itself, on the steps that all its cycles on this face share, and once more with its metal's carbides, nitrides, oxides and phosphides free to grow and one atomic layer of the film within reach. Any carbon of its own can also become graphite, with no barrier, in a third such run, and in no other. In those three its own O, and its N except on a nitride, are crowded as its other fragments are. No other solid has a surface of its own, so the model can miss the growth of an oxide that ends a real window. The cycles ended sooner only where they repeated exactly, or were very slow to integrate. Any others are marked as still changing if their deposit varied by over 5% plus 0.005 atoms a nm² in the last 30, unless they swing. A swing's mean can depend on the time steps. Bare foreign adatoms that are under 1e-20 a site name no solid, unless the face also holds islands of them, or bare carbon chains.", "crowding": "A fragment's binding weakens as in DFT's layers of it, or of one with the same two or more atoms other than H, and steeply beyond the densest, which a small cell can make too sharp for a large ligand. Any other, and NH3, is raised by the layer's spreading pressure times its van der Waals footprint, and if it's volatile by at most its binding. Any attraction in DFT's layers is left out, unless single atoms gather into islands. A gas with a calculated vapour pressure counts as volatile above 1e-4 Pa, a sharp switch that can itself start or stop the growth. Only this cycle's own layers lend their curves, so another cycle on this face may crowd the same fragment differently. A molecule that may lie on top of the layer takes almost no room, so one that evaporates slowly can pile up past a layer. A metal complex's saddle is raised as its reactants are, and any other by the mean of its two sides. There are no hydrogen bonds between unlike species, so NH3 and H2O are hindered too much. In 5678 of our rev-vdW-DF2 calculations of a fragment or a saddle in a layer of another, made after this rule was chosen, the mean rise was 0.52 eV, and 0.80 eV by this rule, whose mean error was 0.50 eV (77% of the rises' mean size). 40% of those layers were of O, CO, Cl or F, and 75% on pure metals. A full layer can jam, since a step's products need their whole size in it, which can give a false lack of growth. Growth can be very sensitive to those sizes: making one residue 7% smaller cut one cycle's a hundredfold, and giving fragments that differ only in H their own sizes, in place of one, moved some onsets by over 200 K, in several functionals alike. The model also assumes that H crowds only H, that bare metal atoms crowd only each other, that a co-reactant's own O, N, halogen, Si, B, Al or Zn species crowd only each other (but for O beside a halide or oxide precursor), and that all the rest crowd each other. In DFT's layers those groups do crowd each other. The assumption stands in for a real layer's defects and for reactions on top of it, so the groups' amounts can add up to more than a real face holds. One further run has a single group. Where a layer was calculated in two cells, and its lone fragment binds more strongly in the wider one than in the narrower, that gain is left out, as is any smaller repulsion."}, "checks_against_measurements": ["This model missed our pass mark against published processes (70% of each outcome right, and temperatures within 50 K, better than guessing their median and 75% in order). So did an earlier version, whose cases guided its changes. It ran at its own doses, on flat faces, and is fitted to no case, but wasn't built blind to any. Growth counted, self-limited or not, at any temperature that the paper tried, unless one foreign solid stayed favoured. The figures are rev-vdW-DF2's. Its new cases are too few for a pass. Of 6 processes that grew the metal, it grew it in 3, but all of those are just old cases with one more dose. In 6 that grew an oxide or a nitride, it grew no metal, but nothing else either. For 7 precursors, its temperatures of decomposition were a mean 219 K from the published ones (42% of the absolute temperature; +162 K with its sign), or 120 K (23%; +40 K) if their carbon can become graphite, against 85 K for guessing their median. Many of the published ones are only upper bounds, and one is disputed. On the old cases, which are no test of the changes, it grew the metal in 19 of the 24 that did (RPBE in 4, and rev-vdW-DF2 in 2 if every adsorbate crowds every other), and wrongly in 3 of the 11 that didn't. It was off by 78 K (16%; +58 K) in 18 lowest reported temperatures of growth, against 47 K for guessing, and by 267 K (50%; +255 K) in 8 of decomposition, or 126 K (24%; +37 K) with graphite, against 86 K. Temperatures outside 50 to 650 °C count as those ends, and without graphite 9 of the 15 precursors didn't decompose below 650 °C. Most of the processes that grew the metal burn the ligands of Ru, Rh or Ir, and none confirms the model's growth from a chloride, or of a silicide or an aluminide.", "Against the tabulated enthalpies of 26 whole reactions of 12 precursors (halides, carbonyls and RuO₄), for each molecule of precursor, the mean absolute error was 1.57 eV (47% of the mean size) in rev-vdW-DF2, 1.59 (47%) in r²SCAN+rVV10, 1.94 (57%) in optB88-vdW and 1.76 (52%) in RPBE. Every one was too far uphill in every method, so the methods' spread doesn't show this error. VASP repeated three of them in all but RPBE, and was a further 0.05 to 0.36 eV uphill (2% to 13% of the error). In rev-vdW-DF2, 93 differences between them of over 0.3 eV (5.1 on average) were 15% off, and 95% had the right sign. So rev-vdW-DF2 missed our pass mark (0.5 eV and 15%). For 3 that burn two precursors' ligands, the mean absolute error was 5.53 eV (8.9% of the mean size) in rev-vdW-DF2, 4.46 (7.1%) in r²SCAN+rVV10, 5.67 (9.1%) in optB88-vdW and 4.88 (7.8%) in RPBE. So rev-vdW-DF2 missed our pass mark (the same).", "Against 15 barriers of small molecules on Ru, Rh, Ir and NiAl, derived from measurements (three are those of functionals that match molecular beams, one of them RPBE), the mean absolute error was 0.41 eV (46% of the mean size) in rev-vdW-DF2, 0.50 (55%) in r²SCAN+rVV10, 0.35 (39%) in optB88-vdW and 0.16 (18%) in RPBE. On average rev-vdW-DF2 put the 7 from the gas 0.56 eV (77%) too low, the 5 splittings on the surface 0.29 eV (31%) too low and the 3 recombinations 0.28 eV (22%) too high. In rev-vdW-DF2, 29 differences between them of over 0.2 eV (0.87 on average) were 58% off, and 86% had the right sign. So rev-vdW-DF2 missed our pass mark (0.2 eV and 25%, with differences under 50% off and 85% right in sign). RPBE met it. Trends between faces are barely tested. No measured case had a halogen, a precursor or a large ligand, or was on Mo or a silicide.", "Against 9 binding energies of H, O and small molecules on Ru, Rh and Ir, derived from measurements, the mean absolute error was 0.33 eV (29% of the mean size) in rev-vdW-DF2, 0.49 (43%) in r²SCAN+rVV10, 0.33 (29%) in optB88-vdW and 0.29 (25%) in RPBE. In rev-vdW-DF2, all of them were too strong. RPBE's error is mostly that of NH₃ and two alkanes, which it binds too weakly or not at all. In rev-vdW-DF2, 7 differences between them of over 0.2 eV (0.61 on average) were 25% off, and 100% had the right sign. So rev-vdW-DF2 missed our pass mark (0.2 eV and 25%, with differences under 50% off and 85% right in sign). Trends between faces are barely tested. No measured case had a halogen, a precursor or a large ligand, or was on Mo or a compound."], "this_network": {"fragments": 61, "steps": {"with a saddle": 85, "with no saddle on their lowest proposed path": 2, "with an estimated top": 2, "dropped, since a fragment of theirs falls apart by itself": 1}, "layers": 12}, "how_steps_are_given": "Each functional's list is the reaction energy and the barrier (electronic, in eV), and log10 of the rate constant per second at 200, 300 and 400 °C. All are for the bare face, and count from reactants that lie apart, so crowding changes them. A rate is the constant times each reactant's coverage, and a landing's is for one site at its dose's pressure. The bonds and the prefactor are rev-vdW-DF2's, and the prefactor goes with the electronic barrier at 300 °C. The lists of fastest steps rank only scissions, chosen transfers and desorption, and not additions or most other reverse steps, which may be faster.", "cycle": {"simulation": "rev-vdW-DF2's at 300 °C", "outcome": "self-limited growth, with solid C favoured", "its last cycle's balance for each Ru atom, to two figures, without traces but with side reactions, which an endless supply of gas can make huge": "Ru(acac)3(g) + 45 HI(g) → Ru(s) + 0.89 C2H4(g) + 6 CO(g) + 17 H2(g) + 22 I2(g) + 7.2 CH4(g)", "doubt": "For its gases to leave at 300 °C, the model's crowding has to weaken their binding: I2's by at least 3.2 eV. On a real face they may stay, or react in another way.", "route": "One closed route along that cycle's net flows, for one unit of Ru. Others run beside it, so its net reaction needn't be the balance. On balance this route takes up no HI.", "net": {"reaction": "Ru(acac)3(g) + 15/2 H2(g) → Ru(s) + 6 CO(g) + 9 CH4(g)", "electronic energy, and free energy at 200, 300 and 400 °C with each gas at 1 bar, in eV": {"rev-vdW-DF2": [-0.55, -5.58, -6.7, -7.78], "r²SCAN+rVV10": [-0.49, -5.52, -6.64, -7.72], "optB88-vdW": [-0.63, -5.65, -6.77, -7.85], "RPBE": [-3.66, -8.69, -9.81, -10.88]}, "agreement": "The functionals agree on the sign at 300 °C, where they differ by up to 3.17 eV, or 42% of its mean size.", "by_other_methods": {"about": "Enthalpy at 298 K, partly from measurement. The gases and the solid's free atoms are in each method, in Gaussians, with rev-vdW-DF2's vibrations. The atoms condense by their elements' measured enthalpies of sublimation (CRC Handbook, 2000), and a compound forms from its elements in rev-vdW-DF2. It has no spin–orbit coupling, whose lowering of a heavy atom would put deposition further downhill. No rate or simulation uses it. Against the tabulated enthalpies of 12 reductions of gaseous halides and oxides by H₂, the mean absolute error was 0.46 eV (20% of the mean size) in ωB97M-V, 0.55 (23%) in ωB97M(2) and 0.35 (15%) in CCSD(T). So ωB97M-V missed our pass mark (0.5 eV and 15%). On the 26 reactions by which the slabs' methods were checked, the mean absolute error was 0.72 eV (21% of the mean size) in ωB97M-V, 0.85 (25%) in ωB97M(2) and 0.32 (9.4%) in CCSD(T). On the 3 that burn ligands, the mean absolute error was 1.68 eV (2.7% of the mean size) in ωB97M-V, 1.68 (2.7%) in ωB97M(2) and 0.32 (2.1%) in CCSD(T) (on the 1 that gave a value). No scored case had Rh or Ir.", "enthalpy_at_25_°C_eV": {"ωB97M-V": -3.06, "ωB97M(2)": -2.93}}}, "doses": [{"dose": "Ru(acac)3", "sum": "Ru(acac)3(g) → Ru(s) + 6 CO(g) + 6 H2(g) + 9 CH*", "steps": [{"step": "Ru(acac)3(g) → Ru(acac)3*", "rev-vdW-DF2": [-3.3, 0.0, 3.6, 3.6, 3.5], "r²SCAN+rVV10": [-3.88, 0.0, 3.6, 3.6, 3.5], "optB88-vdW": [-3.23, 0.0, 3.6, 3.6, 3.5], "RPBE": [1.01, 1.01, -16.8, -15.0, -13.7]}, {"step": "Ru(acac)3* → Ru(CH3C(O)CHC(CH2)O)(acac)2* + H*", "rev-vdW-DF2": [-1.77, 0.24, 11.6, 11.9, 12.0], "r²SCAN+rVV10": [-2.25, 0.13, 12.8, 12.8, 12.8], "optB88-vdW": [-1.5, 0.34, 10.5, 10.9, 11.3], "RPBE": [-0.39, 0.28, 11.2, 11.5, 11.7], "bonds_at_the_saddle": "C–H 1.42 Å", "log10_prefactor": 14.0}, {"step": "Ru(CH3C(O)CHC(CH2)O)(acac)2* → Ru(acac)2* + CH3C(O)CHC(CH2)O*", "rev-vdW-DF2": [-0.54, 0.59, 7.0, 8.1, 8.9], "r²SCAN+rVV10": [-0.44, 0.82, 4.5, 6.1, 7.2], "optB88-vdW": [-0.43, 0.57, 7.3, 8.3, 9.1], "RPBE": [-0.67, 0.37, 9.4, 10.1, 10.6], "bonds_at_the_saddle": "Ru–O 2.77 Å", "log10_prefactor": 13.3}, {"step": "Ru(acac)2* → Ru(CH3C(O)CHC(CH2)O)(acac)* + H*", "rev-vdW-DF2": [-0.67, 0.23, 11.9, 12.1, 12.3], "r²SCAN+rVV10": [-0.81, 0.16, 12.7, 12.8, 12.9], "optB88-vdW": [-0.61, 0.32, 11.0, 11.3, 11.6], "RPBE": [-0.55, 0.34, 10.7, 11.1, 11.4], "bonds_at_the_saddle": "C–H 1.40 Å", "log10_prefactor": 14.1}, {"step": "Ru(CH3C(O)CHC(CH2)O)(acac)* → Ru(acac)* + CH3C(O)CHC(CH2)O*", "note": "Its top is the highest of several saddles.", "rev-vdW-DF2": [0.34, 1.27, 0.2, 2.5, 4.1], "r²SCAN+rVV10": [0.42, 1.4, -1.2, 1.3, 3.1], "optB88-vdW": [0.26, 1.33, -0.4, 2.0, 3.7], "RPBE": [-0.86, 1.04, 2.6, 4.5, 5.8], "bonds_at_the_saddle": "Ru–O 2.94 Å", "log10_prefactor": 13.6}, {"step": "Ru(acac)* → Ru(CH3C(O)CHC(CH2)O)* + H*", "rev-vdW-DF2": [-0.72, 0.23, 10.7, 10.9, 11.0], "r²SCAN+rVV10": [-0.91, 0.08, 12.4, 12.2, 12.1], "optB88-vdW": [-0.56, 0.43, 8.6, 9.2, 9.5], "RPBE": [0.11, 1.06, 1.9, 3.6, 4.8], "bonds_at_the_saddle": "C–H 1.39 Å", "log10_prefactor": 12.9}, {"step": "Ru(CH3C(O)CHC(CH2)O)* → Ru* + CH3C(O)CHC(CH2)O*", "rev-vdW-DF2": [-0.05, 0.51, 7.1, 8.0, 8.7], "r²SCAN+rVV10": [-0.1, 0.51, 7.1, 8.0, 8.7], "optB88-vdW": [0.04, 0.51, 7.1, 8.0, 8.7], "RPBE": [0.18, 0.55, 6.7, 7.7, 8.4], "bonds_at_the_saddle": "Ru–O 2.33 Å", "log10_prefactor": 12.5}, {"step": "CH3C(O)CHC(CH2)O* → CH2C(O)CHC(CH2)O* + H*", "times": "3", "rev-vdW-DF2": [-0.6, 0.17, 11.9, 12.1, 12.2], "r²SCAN+rVV10": [-0.65, 0.18, 11.8, 12.0, 12.1], "optB88-vdW": [-0.53, 0.25, 11.0, 11.3, 11.5], "RPBE": [-0.47, 0.27, 10.9, 11.2, 11.4], "bonds_at_the_saddle": "C–H 1.44 Å", "log10_prefactor": 13.5}, {"step": "CH2C(O)CHC(CH2)O* → CH2C(O)CHC(CH)O* + H*", "times": "3", "rev-vdW-DF2": [0.43, 0.96, 4.6, 6.2, 7.2], "r²SCAN+rVV10": [0.42, 0.98, 4.4, 6.0, 7.1], "optB88-vdW": [0.56, 1.09, 3.3, 5.0, 6.3], "RPBE": [0.59, 1.13, 2.9, 4.7, 6.0], "bonds_at_the_saddle": "C–H 1.65 Å", "log10_prefactor": 14.6}, {"step": "CH2C(O)CHC(CH)O* → CH2C(O)CHC(C)O* + H*", "times": "3", "rev-vdW-DF2": [-0.2, 0.45, 9.4, 10.1, 10.6], "r²SCAN+rVV10": [-0.29, 0.41, 9.9, 10.5, 10.9], "optB88-vdW": [-0.16, 0.5, 8.9, 9.7, 10.2], "RPBE": [-0.2, 0.45, 9.4, 10.1, 10.5], "bonds_at_the_saddle": "C–H 1.62 Å", "log10_prefactor": 14.0}, {"step": "CH2C(O)CHC(C)O* → CH2C(CH)O* + CCO*", "times": "3", "rev-vdW-DF2": [0.13, 0.92, 5.1, 6.7, 7.9], "r²SCAN+rVV10": [0.21, 1.06, 3.6, 5.5, 6.9], "optB88-vdW": [0.12, 0.91, 5.2, 6.8, 8.0], "RPBE": [-0.25, 0.66, 7.9, 9.1, 9.9], "bonds_at_the_saddle": "C–C 1.93 Å", "log10_prefactor": 14.9}, {"step": "CH2C(CH)O* → CH2C(C)O* + H*", "times": "3", "rev-vdW-DF2": [-0.27, 0.37, 10.2, 10.7, 11.1], "r²SCAN+rVV10": [-0.33, 0.36, 10.3, 10.8, 11.2], "optB88-vdW": [-0.23, 0.41, 9.7, 10.3, 10.8], "RPBE": [-0.22, 0.41, 9.7, 10.3, 10.8], "bonds_at_the_saddle": "C–H 1.61 Å", "log10_prefactor": 14.0}, {"step": "CH2C(C)O* → CCO* + CH2*", "times": "3", "rev-vdW-DF2": [-0.27, 0.54, 8.8, 9.7, 10.3], "r²SCAN+rVV10": [-0.24, 0.63, 7.9, 9.0, 9.7], "optB88-vdW": [-0.24, 0.61, 8.1, 9.1, 9.8], "RPBE": [-0.49, 0.41, 10.3, 10.9, 11.3], "bonds_at_the_saddle": "C–C 1.91 Å", "log10_prefactor": 14.5}, {"step": "CCO* → CO* + C*", "times": "6", "rev-vdW-DF2": [-0.63, 0.38, 9.0, 9.6, 10.0], "r²SCAN+rVV10": [-0.81, 0.31, 9.7, 10.2, 10.6], "optB88-vdW": [-0.62, 0.43, 8.4, 9.2, 9.7], "RPBE": [-0.59, 0.44, 8.4, 9.1, 9.6], "bonds_at_the_saddle": "C–C 1.76 Å", "log10_prefactor": 13.0}, {"step": "CO* → CO(g)", "times": "6", "rev-vdW-DF2": [2.03, 2.03, -5.3, -1.7, 0.8], "r²SCAN+rVV10": [2.22, 2.22, -7.3, -3.4, -0.6], "optB88-vdW": [1.99, 1.99, -4.8, -1.3, 1.1], "RPBE": [1.65, 1.65, -1.2, 1.7, 3.7], "log10_prefactor": 16.2}, {"step": "CH2* → CH* + H*", "times": "3", "rev-vdW-DF2": [-0.59, 0.07, 12.9, 12.9, 13.0], "r²SCAN+rVV10": [-0.65, 0.06, 13.0, 13.0, 13.0], "optB88-vdW": [-0.57, 0.08, 12.7, 12.8, 12.8], "RPBE": [-0.55, 0.07, 12.8, 12.9, 12.9], "bonds_at_the_saddle": "C–H 1.50 Å", "log10_prefactor": 13.5}, {"step": "C* + H* → CH*", "times": "6", "rev-vdW-DF2": [-0.05, 0.79, 4.9, 6.4, 7.5], "r²SCAN+rVV10": [0.04, 0.86, 4.2, 5.8, 7.0], "optB88-vdW": [-0.11, 0.79, 5.0, 6.4, 7.5], "RPBE": [-0.12, 0.78, 5.1, 6.6, 7.6], "bonds_at_the_saddle": "C–H 1.62 Å", "log10_prefactor": 13.4}, {"step": "2 H* → H2*, with no saddle by assumption", "times": "6", "note": "Many starts of H2* fell apart as they relaxed on the learned potential PET-MAD, so the simulation lets it split and rejoin with no saddle, beside any path that has one. DFT didn't test that.", "reaction_energy_eV": {"rev-vdW-DF2": 0.71, "r²SCAN+rVV10": 0.77, "optB88-vdW": 0.67, "RPBE": 0.66}}, {"step": "H2* → H2(g)", "times": "6", "rev-vdW-DF2": [0.52, 0.52, 9.1, 9.9, 10.5], "r²SCAN+rVV10": [0.69, 0.69, 7.3, 8.5, 9.3], "optB88-vdW": [0.44, 0.44, 9.9, 10.6, 11.1], "RPBE": [0.28, 0.28, 11.6, 12.0, 12.3], "log10_prefactor": 14.5}, {"step": "Ru* → Ru(s)", "reaction_energy_eV": {"rev-vdW-DF2": -1.34, "r²SCAN+rVV10": -1.37, "optB88-vdW": -1.26, "RPBE": -1.24}}]}, {"dose": "H2", "sum": "27/2 H2(g) + 9 CH* → 9 CH4(g)", "steps": [{"step": "H2(g) → H2*", "times": "27/2", "rev-vdW-DF2": [-0.52, 0.0, 5.8, 5.7, 5.7], "r²SCAN+rVV10": [-0.69, 0.0, 5.8, 5.7, 5.7], "optB88-vdW": [-0.44, 0.0, 5.8, 5.7, 5.7], "RPBE": [-0.28, 0.0, 5.8, 5.7, 5.7]}, {"step": "H2* → 2 H*, with no saddle by assumption", "times": "27/2", "note": "Many starts of H2* fell apart as they relaxed on the learned potential PET-MAD, so the simulation lets it split and rejoin with no saddle, beside any path that has one. DFT didn't test that.", "reaction_energy_eV": {"rev-vdW-DF2": -0.71, "r²SCAN+rVV10": -0.77, "optB88-vdW": -0.67, "RPBE": -0.66}}, {"step": "CH* + H* → CH2*", "times": "9", "rev-vdW-DF2": [0.59, 0.66, 6.1, 7.4, 8.2], "r²SCAN+rVV10": [0.65, 0.71, 5.5, 6.9, 7.8], "optB88-vdW": [0.57, 0.66, 6.1, 7.4, 8.2], "RPBE": [0.55, 0.62, 6.5, 7.7, 8.5], "bonds_at_the_saddle": "C–H 1.50 Å", "log10_prefactor": 13.1}, {"step": "CH2* + H* → CH3*", "times": "9", "rev-vdW-DF2": [0.19, 0.63, 6.2, 7.4, 8.3], "r²SCAN+rVV10": [0.24, 0.67, 5.7, 7.0, 7.9], "optB88-vdW": [0.13, 0.62, 6.3, 7.5, 8.4], "RPBE": [0.12, 0.6, 6.5, 7.7, 8.5], "bonds_at_the_saddle": "C–H 1.59 Å", "log10_prefactor": 12.9}, {"step": "CH3* + H* → CH4*", "times": "9", "rev-vdW-DF2": [0.52, 1.16, 1.8, 4.1, 5.7], "r²SCAN+rVV10": [0.67, 1.28, 0.6, 3.1, 4.8], "optB88-vdW": [0.31, 1.06, 2.9, 5.0, 6.5], "RPBE": [-0.01, 0.96, 4.0, 5.9, 7.2], "bonds_at_the_saddle": "C–H 1.56 Å", "log10_prefactor": 14.3}, {"step": "CH4* → CH4(g)", "times": "9", "rev-vdW-DF2": [0.13, 0.13, 11.4, 11.4, 11.4], "r²SCAN+rVV10": [0.18, 0.18, 10.8, 10.9, 11.0], "optB88-vdW": [0.16, 0.16, 10.9, 11.1, 11.1], "RPBE": [-0.11, 0.0, 13.0, 13.1, 13.1], "log10_prefactor": 12.5}]}]}, "competing_reactions": {"fastest_steps_of_each_reactant_and_ligand": {"Ru(acac)3*": [{"step": "Ru(acac)3* → Ru(CH3C(O)CHC(CH2)O)(acac)2* + H*", "values": "as above"}, {"step": "Ru(acac)3* → Ru(acac)2* + acac*", "note": "Its top is the highest of several saddles.", "rev-vdW-DF2": [-1.77, 0.41, 8.1, 8.9, 9.5], "r²SCAN+rVV10": [-1.97, 0.45, 7.7, 8.6, 9.2], "optB88-vdW": [-1.48, 0.37, 8.5, 9.3, 9.8], "RPBE": [-0.64, 0.32, 9.1, 9.8, 10.2], "bonds_at_the_saddle": "Ru–O 2.08 Å", "log10_prefactor": 12.5}, {"step": "Ru(acac)3* + H* → Ru(acac)2* + Hacac*", "note": "Its top isn't a converged saddle, but is held where a learned potential's was.", "rev-vdW-DF2": [-1.18, 1.11, 1.6, 3.7, 5.1], "r²SCAN+rVV10": [-1.3, 1.11, 1.7, 3.7, 5.2], "optB88-vdW": [-0.93, 1.08, 1.9, 3.9, 5.3], "RPBE": [-0.16, 0.96, 3.2, 5.0, 6.3], "log10_prefactor": 13.4}, {"step": "Ru(acac)3* → Ru(acac)3(g)", "rev-vdW-DF2": [3.3, 3.3, -12.5, -6.3, -1.9], "r²SCAN+rVV10": [3.88, 3.88, -18.7, -11.4, -6.3], "optB88-vdW": [3.23, 3.23, -11.8, -5.7, -1.4], "RPBE": [-1.01, 0.0, 13.0, 13.1, 13.1], "log10_prefactor": 22.7}], "HI*": [{"step": "acac* + HI* → Hacac* + I*", "rev-vdW-DF2": [-1.83, 0.0, 12.9, 12.7, 12.5], "r²SCAN+rVV10": [-1.97, 0.0, 13.0, 12.9, 12.7], "optB88-vdW": [-1.77, 0.0, 12.6, 12.4, 12.3], "RPBE": [-1.76, 0.11, 10.6, 10.8, 10.9], "bonds_at_the_saddle": "I–H 1.72 Å, O–H 1.98 Å", "log10_prefactor": 12.7}, {"step": "HI* → H* + I*", "note": "Its top isn't a converged saddle, but is held where a learned potential's was.", "rev-vdW-DF2": [-2.42, 0.0, 12.5, 12.5, 12.5], "r²SCAN+rVV10": [-2.64, 0.0, 12.5, 12.5, 12.5], "optB88-vdW": [-2.32, 0.0, 12.4, 12.4, 12.4], "RPBE": [-2.24, 0.02, 12.3, 12.3, 12.3], "log10_prefactor": 12.5}, {"step": "HI* + O* → OH* + I*", "rev-vdW-DF2": [-1.69, 0.02, 12.2, 12.2, 12.2], "r²SCAN+rVV10": [-1.84, 0.02, 12.1, 12.1, 12.1], "optB88-vdW": [-1.62, 0.02, 12.2, 12.2, 12.2], "RPBE": [-1.57, 0.07, 11.6, 11.7, 11.8], "bonds_at_the_saddle": "I–H 1.71 Å, H–O 1.71 Å", "log10_prefactor": 12.3}, {"step": "HI* → HI(g)", "rev-vdW-DF2": [0.78, 0.78, 6.7, 8.0, 8.9], "r²SCAN+rVV10": [0.9, 0.9, 5.5, 7.0, 8.1], "optB88-vdW": [0.77, 0.77, 6.8, 8.1, 9.0], "RPBE": [0.17, 0.17, 13.0, 13.1, 13.1], "log10_prefactor": 14.9}], "H2*": [{"step": "H2* → 2 H*", "rev-vdW-DF2": [-0.71, 0.04, 13.0, 13.1, 13.1], "r²SCAN+rVV10": [-0.77, 0.02, 13.0, 13.1, 13.1], "optB88-vdW": [-0.67, 0.05, 13.0, 13.1, 13.1], "RPBE": [-0.66, 0.04, 13.0, 13.1, 13.1], "bonds_at_the_saddle": "H–H 1.18 Å", "log10_prefactor": 13.4}, {"step": "H2* → H2(g)", "values": "as above"}], "acac*": [{"step": "acac* + HI* → Hacac* + I*", "values": "as above"}, {"step": "acac* → CH3C(O)CHC(CH2)O* + H*", "rev-vdW-DF2": [-0.54, 0.24, 12.0, 12.2, 12.4], "r²SCAN+rVV10": [-0.72, 0.12, 13.0, 13.1, 13.1], "optB88-vdW": [-0.45, 0.34, 11.0, 11.4, 11.7], "RPBE": [-0.41, 0.34, 11.0, 11.4, 11.7], "bonds_at_the_saddle": "C–H 1.43 Å", "log10_prefactor": 14.4}]}, "the_precursor_alone": {"about": "One dose and purge of the precursor on the clean face at 400 °C, in rev-vdW-DF2's simulation.", "gases_given_off_less_taken_up_per_nm2": {"H2(g)": 8.9, "CO(g)": 5.1, "Ru(acac)3(g)": -0.85}, "left_on_each_nm2": {"C2*": 2.9, "C*": 1.8}, "one_of_its_routes": "Ru(acac)3(g) → Ru(s) + 6 CO(g) + 21/2 H2(g) + 3 C2* + 3 C*", "steps": [{"step": "Ru(acac)3(g) → Ru(acac)3*", "values": "as above"}, {"step": "Ru(acac)3* → Ru(CH3C(O)CHC(CH2)O)(acac)2* + H*", "values": "as above"}, {"step": "Ru(CH3C(O)CHC(CH2)O)(acac)2* → Ru(acac)2* + CH3C(O)CHC(CH2)O*", "values": "as above"}, {"step": "Ru(acac)2* → Ru(CH3C(O)CHC(CH2)O)(acac)* + H*", "values": "as above"}, {"step": "Ru(CH3C(O)CHC(CH2)O)(acac)* → Ru(acac)* + CH3C(O)CHC(CH2)O*", "values": "as above"}, {"step": "Ru(acac)* → Ru(CH3C(O)CHC(CH2)O)* + H*", "values": "as above"}, {"step": "Ru(CH3C(O)CHC(CH2)O)* → Ru* + CH3C(O)CHC(CH2)O*", "values": "as above"}, {"step": "CH3C(O)CHC(CH2)O* → CH2C(O)CHC(CH2)O* + H*", "times": "3", "values": "as above"}, {"step": "CH2C(O)CHC(CH2)O* → CH2C(O)CHC(CH)O* + H*", "times": "3", "values": "as above"}, {"step": "CH2C(O)CHC(CH)O* → CH2C(O)CHC(C)O* + H*", "times": "3", "values": "as above"}, {"step": "CH2C(O)CHC(C)O* → CH2C(CH)O* + CCO*", "times": "3", "values": "as above"}, {"step": "CH2C(CH)O* → CH2C(C)O* + H*", "times": "3", "values": "as above"}, {"step": "CH2C(C)O* → CCO* + CH2*", "times": "3", "values": "as above"}, {"step": "CCO* → CO* + C*", "times": "6", "values": "as above"}, {"step": "CO* → CO(g)", "times": "6", "values": "as above"}, {"step": "CH2* → CH* + H*", "times": "3", "values": "as above"}, {"step": "CH* + C* → CHC*", "times": "3", "rev-vdW-DF2": [0.3, 1.35, -1.4, 1.1, 2.9], "r²SCAN+rVV10": [0.41, 1.48, -2.8, 0.0, 1.9], "optB88-vdW": [0.32, 1.36, -1.5, 1.1, 2.8], "RPBE": [0.26, 1.31, -0.9, 1.5, 3.2], "bonds_at_the_saddle": "C–C 2.12 Å", "log10_prefactor": 13.0}, {"step": "CHC* → C2* + H*", "times": "3", "rev-vdW-DF2": [0.48, 1.31, 0.7, 2.9, 4.5], "r²SCAN+rVV10": [0.42, 1.31, 0.7, 2.9, 4.5], "optB88-vdW": [0.52, 1.35, 0.3, 2.6, 4.2], "RPBE": [0.55, 1.37, 0.0, 2.4, 4.0], "bonds_at_the_saddle": "C–H 1.60 Å", "log10_prefactor": 14.4}, {"step": "2 H* → H2*, with no saddle by assumption", "times": "21/2", "values": "as above"}, {"step": "H2* → H2(g)", "times": "21/2", "values": "as above"}, {"step": "Ru* → Ru(s)", "values": "as above"}]}, "by_thermodynamics": {"about": "Each reactant's most favourable overall reaction by itself or with the film, whatever its rate, among the calculated solids and this network's gases, by rev-vdW-DF2's free energy at 300 °C.", "Ru(acac)3": {"reaction": "Ru(acac)3(g) → Ru(s) + 27/4 C(s) + 3 CO2(g) + 21/4 CH4(g)", "electronic energy, and free energy at 200, 300 and 400 °C with each gas at 1 bar, in eV": {"rev-vdW-DF2": [-4.47, -9.47, -10.4, -11.32], "r²SCAN+rVV10": [-4.12, -9.11, -10.05, -10.97], "optB88-vdW": [-4.3, -9.3, -10.24, -11.15], "RPBE": [-5.27, -10.27, -11.2, -12.12]}, "agreement": "The functionals agree on the sign at 300 °C, where they differ by up to 1.15 eV, or 11% of its mean size."}, "HI": "none", "H2": "none"}, "decomposition_in_the_gas": {"method": "Single points in Gaussian bases in our DFT code, on PBE0-D3(BJ) structures, for the single steps that a search with the learned potential OrbMol-v2 found likeliest. Saddles have transition-state theory's rates, and bonds that break without one a ceiling, from rejoining at every collision. The rates are for 10 Pa of the vapour in 100 Pa of N2, and are forward ones alone, so less is lost where the products rejoin. Surfaces, chains and routes of several steps aren't counted, and can be far faster. Against 5 measured rates of silanes' and aluminium alkyls' eliminations at high pressure, the rates were off by a mean factor of 18.1 in ωB97M-V, 19.8 in PBE0-D3(BJ) and 86.0 in r²SCAN-D4. As free-energy barriers, in ωB97M-V, 8 differences between them of over 0.2 eV (0.68 on average) were 29% off, and 100% had the right sign. So ωB97M-V missed our pass mark (tenfold, with differences under 50% off and 85% right in sign). No transition metal's rate was checked, nor the slowing at low pressure. These rates aren't in the simulation.", "Ru(acac)3": {"fastest_at_400_°C": "Ru(acac)3 → Ru(CH3C(O)CHCO)(acac)2 + CH3", "log10 of a ceiling on the calculated channels' forward rate per second at 200, 300 and 400 °C": {"ωB97M-V": [-11.2, -6.0, -2.2], "PBE0-D3(BJ)": [-10.8, -5.5, -1.7], "r²SCAN-D4": [-7.6, -3.1, 0.1], "ωB97M(2)": [-9.3, -4.5, -1.1]}}, "HI": {"fastest_at_400_°C": "HI → H + I", "log10 of a ceiling on the calculated channels' forward rate per second at 200, 300 and 400 °C": {"ωB97M-V": [-24.1, -18.8, -15.0], "PBE0-D3(BJ)": [-24.3, -18.9, -15.1], "r²SCAN-D4": [-24.6, -19.2, -15.3], "ωB97M(2)": [-24.9, -19.4, -15.6], "CCSD(T)": [-25.1, -19.6, -15.7]}}, "H2": {"fastest_at_400_°C": "H2 → 2 H", "log10 of a ceiling on the calculated channels' forward rate per second at 200, 300 and 400 °C": {"ωB97M-V": [-39.8, -31.6, -25.8], "PBE0-D3(BJ)": [-38.0, -30.1, -24.5], "r²SCAN-D4": [-39.4, -31.3, -25.6], "ωB97M(2)": [-39.8, -31.6, -25.8], "CCSD(T)": [-40.2, -31.9, -26.1]}}}}, "simulated_growth": {"about": "Simulated every 25 °C. Growth is the metal's atoms a nm² in the last cycle, and counts from 0.15. It's unlimited, as in chemical vapour deposition, if it's over 30 or if a dose of the precursor by itself still deposits over a quarter as much after 200 to 1,900 s of it, on the shared steps, which lack any traps or routes that this cycle's add. That deposit may then still be changing, by tenfold or more. What one reactant deposits otherwise is named at about that share, and etching is a net loss of the metal. Such rates assume an endless supply of gas. Self-limited growth needn't be saturated, since the cycle may clear the residues that stop a reactant by itself. A window is where growth is self-limited, the metal's share of the deposit is within 9 at.% of the film's, the precursor doesn't go on depositing with its residues, and no foreign solid is named. One is named only if it's favoured at the end of every dose (in unlimited growth, of the precursor's), among the elements and the incomplete set of compounds, nearly all binary, that were calculated. The face also has to hold over one atom a nm² of each of its foreign elements, even if only in whole ligands, so a solid may be favoured within a window too. Of several, the one that gains most for each of its atoms is named, though another may be more stable. Wherever growth passed those tests as self-limited, up to five cycles were also run with the precursor's dose 100 times as long, and likewise with that of any co-reactant with Al or Zn. The precursor's part of a deposit is its metal, and that co-reactant's is all the rest. Unless that part was then under 4.5 atoms a nm², or under 7.5 times the usual growth, whole runs followed with the dose 10 and 100 times as long, and one that swings gives its mean. A rise from one length to the next is steep if each usual dose's length adds over 0.15 atoms a nm², and over a quarter of the usual growth. Growth doesn't count as self-limited where that part passes 45 atoms a nm² (80 for the precursor on a metal, with a co-reactant of Si or B, or with one of Al or Zn where the precursor alone deposits under 0.15) with or after a steep rise, even if it then levels off. Where the hundredfold dose gave under 45, but over 13.5 and over 22.5 times the usual growth, a dose 1,000 times as long was run too, which counts only if its own rise is steep. All those runs start from the clean face, which a longer dose can poison sooner, so a rise can be missed. The amounts are given up to 400 °C, and not for the further runs. All four functionals put every checked deposition from a halide, a carbonyl or RuO4 too far uphill, by about half of its enthalpy's mean size, so a lack of growth, or etching, may be false even where they agree.", "doubt": "The precursor's carbon has no sink in the model's main runs, so any that stays shuts the face, and limits the growth by assumption. A lack of deposition by the precursor alone, or a window's upper end, is therefore no sign that it's stable. In the other limit, if its carbon can also become graphite with no barrier, which may be too easy, the precursor alone first goes on depositing at 175 °C in rev-vdW-DF2. Only bare C atoms and chains become graphite, so any other fragments can jam the face, and delay that by over 100 K.", "rev-vdW-DF2": {"outcomes": {"50 to 175 °C": "no growth of Ru, with solid C favoured", "200 to 650 °C": "self-limited growth, with solid C favoured"}, "°C": [100, 150, 200, 250, 300, 350, 400], "Ru in a cycle": [0.0073, 0.029, 0.23, 0.28, 0.27, 0.36, 0.39], "Ru from the precursor alone, with no sink for its carbon": [0, 0, 0, 0, 0, 0, 0], "Ru from the precursor alone, if its residues can form solids, and its carbon graphite, with no barrier": [0, 0.025, 0.96, 15, 150, 1100, 6000], "C left in broken ligands by its first dose": [9.2, 10, 16, 13, 11, 9.0, 7.7], "at_175_°C_where_the_cycles_give_no_growth": {"left_on_each_nm2": {"CH*": 8.0, "I*": 6.9, "CCO*": 1.1, "CHC*": 0.93}, "most_limiting_step": "CH3* + H* → CH4*, in the dose and purge of H2. Its barrier on the bare face is 1.16 eV. Made ten times faster both ways, it raises the growth a few cycles later from 0.14 to 0.26, the most of 20 tried that pile up no residue. Over the last 20 of 200 more cycles the mean growth is 0.26 with that haste, and 0.14 without."}}, "r²SCAN+rVV10": {"outcomes": {"50 to 175 °C": "no growth of Ru, with solid C favoured", "200 to 275 °C": "self-limited growth, with solid C favoured", "300 to 650 °C": "self-limited growth"}, "°C": [100, 150, 200, 250, 300, 350, 400], "Ru in a cycle": [0, 0.037, 0.29, 0.66, 0.94, 1.0, 1.0], "Ru from the precursor alone, with no sink for its carbon": [0, 0.0057, 0, 0, 0, 0, 0], "Ru from the precursor alone, if its residues can form solids, and its carbon graphite, with no barrier": [0, 0.0072, 0.12, 2.3, 28, 240, 1400], "C left in broken ligands by its first dose": [9.2, 9.1, 10, 15, 12, 12, 11], "at_175_°C_where_the_cycles_give_no_growth": {"left_on_each_nm2": {"I*": 6.9, "CH*": 5.4, "H*": 3.4, "CO*": 1.3}}}, "optB88-vdW": {"outcomes": {"50 to 175 °C": "no growth of Ru, with solid C favoured", "200 to 650 °C": "self-limited growth, with solid C favoured"}, "°C": [100, 150, 200, 250, 300, 350, 400], "Ru in a cycle": [0, 0.051, 0.25, 0.19, 0.42, 0.49, 0.43], "Ru from the precursor alone, with no sink for its carbon": [0, 0.013, 0, 0, 0, 0, 0], "Ru from the precursor alone, if its residues can form solids, and its carbon graphite, with no barrier": [0, 0.043, 1.3, 14, 160, 1000, 5100], "C left in broken ligands by its first dose": [9.1, 9.3, 13, 11, 9.2, 8.0, 7.0], "at_175_°C_where_the_cycles_give_no_growth": {"left_on_each_nm2": {"I*": 6.9, "CH*": 5.8, "CHC*": 1.4, "CCO*": 1.1}, "most_limiting_step": "CH3* + H* → CH4*, in the dose and purge of H2. Its barrier on the bare face is 1.06 eV. Made ten times faster both ways, it raises the growth a few cycles later from 0.15 to 0.34, the most of 23 tried that pile up no residue. Over the last 20 of 200 more cycles the mean growth is 0.34 with that haste, and 0.15 without."}}, "RPBE": {"outcomes": {"50 to 650 °C": "no growth of Ru"}, "°C": [100, 150, 200, 250, 300, 350, 400], "Ru in a cycle": [0, 0, 0, 0, 0, 0, 0], "Ru from the precursor alone, with no sink for its carbon": [0, 0, 0, 0, 0, 0, 0], "Ru from the precursor alone, if its residues can form solids, and its carbon graphite, with no barrier": [0, 0, 0, 0, 0, 0, 0], "C left in broken ligands by its first dose": [0, 0, 0, 0, 0, 0, 0], "at_400_°C_where_the_cycles_give_no_growth": {"left_on_each_nm2": {"I*": 4.4}}}, "rev-vdW-DF2, if every adsorbate crowds every other": {"50 to 225 °C": "no growth of Ru, with solid C favoured", "250 to 650 °C": "no growth of Ru"}, "rev-vdW-DF2, if a metal atom can join or leave the film with one halogen, as at a kink": {"50 to 175 °C": "no growth of Ru, with solid C favoured", "200 to 650 °C": "self-limited growth, with solid C favoured"}}, "one_simulated_cycle": {"about": "Cycle 5 of rev-vdW-DF2's simulation at 300 °C, on each nm². Only the largest amounts are given.", "doses": [{"dose": "Ru(acac)3", "gases_given_off_less_taken_up": {"H2(g)": 2.3, "CO(g)": 1.6, "Ru(acac)3(g)": -0.27}, "left_after_its_purge": {"I*": 6.9, "CHC*": 2.1, "C2*": 1.8, "CH*": 1.4, "C*": 1.0}}, {"dose": "HI", "gases_given_off_less_taken_up": {"HI(g)": -12, "H2(g)": 6.2, "I2(g)": 6.2, "I(g)": 0.0088}, "left_after_its_purge": {"I*": 6.9, "CHC*": 2.1, "C2*": 1.8, "CH*": 1.4, "C*": 1.0}}, {"dose": "H2", "gases_given_off_less_taken_up": {"H2(g)": -3.9, "CH4(g)": 2.0, "C2H4(g)": 0.24}, "left_after_its_purge": {"I*": 6.9, "C2*": 1.5, "CHC*": 1.4, "C*": 1.2, "CH*": 0.9}}]}, "simulated_window_up_to_400_°C": {"rev-vdW-DF2": "none", "r²SCAN+rVV10": "300 to 400 °C", "optB88-vdW": "none", "RPBE": "none", "agreement": "The functionals disagree on whether there is one.", "rev-vdW-DF2, if every adsorbate crowds every other": "none", "rev-vdW-DF2, if a metal atom can join or leave the film with one halogen, as at a kink": "none", "what the precursor's own deposition leaves of each window if its carbon can also become graphite with no barrier": {"r²SCAN+rVV10": "none"}, "self-limited growth, without the window's other conditions": {"rev-vdW-DF2": "200 to 400 °C", "r²SCAN+rVV10": "200 to 400 °C", "optB88-vdW": "200 to 400 °C", "RPBE": "none"}}}